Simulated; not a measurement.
{"formula": "W", "space_group": "Im-3m", "property": "relaxed structure and ground state", "method": {"name": "optB88-vdW", "program": "VASP 6.6.1", "in_general": "The crystal is relaxed with density functional theory in VASP, a plane-wave PAW code, using optB88-vdW, a nonlocal van der Waals functional, with spin. DFT starts from a learned potential's guess (PET-MAD or PET-OMat) where that lies near the starting structure, and from the starting structure too where the guess goes far. A few collinear magnetic orders are tried wherever a moment survives, and the relaxation keeps the starting symmetry unless such an order lowers it. All this is at 0 K, for perfectly ordered crystals, without zero-point energy, spin–orbit coupling or a Hubbard U. VASP gives the energies, forces and stresses, and our own optimiser moves the atoms and the cell, with the stress corrected for the finite cutoff."}, "structure": {"cell": {"a": 3.181}, "sites": [["W", "2a", 0, 0, 0]], "relaxed_in": "optB88-vdW", "starting_structure": "a measured one from the Crystallography Open Database", "before_relaxation": {"space_group": "Im-3m", "cell": {"a": 3.165}, "sites": [["W", "2a", 0, 0, 0]]}}, "values": {"volume_Å3_per_atom": 16.09, "density_g_per_cm3": 18.98, "formation_energy_eV_per_atom": 0.0, "band_gap_eV": 0.0, "magnetic_order": "none"}, "measured": ["Measured at 298 K: a = 3.165 Å (Dubrovinsky and Saxena, Physics and Chemistry of Minerals, 1997; COD 9006486). The relaxed volume is 1.5% larger."], "notes_on_the_results": {"notes": ["Relaxed W: space group Im-3m, 1 atom in the primitive cell, 16.09 Å³ per atom, 18.98 g/cm³", "Neighbours: W has 14 W (8 at 2.75 and 6 at 3.18 Å).", "Formation energy: 0.000 eV per atom, from bcc W (space group Im-3m).", "Magnetism: no moments. No lower state came from starting with parallel spins.", "Band gap (optB88-vdW): none, so it is a metal. The density of states at the Fermi level, averaged over about 0.1 eV, is 0.44 per eV per atom."]}, "run_times": {"this_calculation": ["VASP, optB88-vdW single point, 3 runs (1 atom, light settings): from 6 s (14×14×14 k-mesh) to 20 s (14×14×14 k-mesh, spin-polarised) on 16 vCPUs (AMD EPYC), summing to 38 s.", "The learned potential PET-OMat, finite-difference Hessian to precondition DFT's relaxation, 2 runs (1 atom): 11 to 13 s each on 4 vCPUs (AMD EPYC).", "VASP, optB88-vdW relaxation, 2 runs (1 atom): 19 s (15×15×15 k-mesh, 2 steps) and 32 s (19×19×19 k-mesh, 3 steps) on 16 vCPUs.", "VASP, optB88-vdW single point with band energies (1 atom, 14×14×14 k-mesh, bands at 232 k-points): 19 s on 16 vCPUs (AMD EPYC).", "Together these used 30 vCPU-minutes."]}}